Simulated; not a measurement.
{"formula": "Sr2B5O9(OH)·H2O", "space_group": "P1", "property": "band gap", "method": {"name": "HSE06, without phonons or spin–orbit coupling, but for the values that name the coupling", "program": "dft"}, "notes": ["Coordinates of k are in the reciprocal axes of the conventional cell."], "structure": {"cell": {"a": 6.495, "b": 6.512, "c": 11.329, "alpha": 88.33, "beta": 86.12, "gamma": 61.37}, "sites": [["Sr", "1a", 0, 0, 0], ["Sr", "1a", 0.0033, 0.813, 0.4759], ["Sr", "1a", 0.4132, 0.9532, 0.6879], ["Sr", "1a", 0.4126, 0.4544, 0.1946], ["H", "1a", 0.925, 0.6468, 0.7259], ["H", "1a", 0.9633, 0.2597, 0.2273], ["H", "1a", 0.8685, 0.2076, 0.7617], ["H", "1a", 0.8976, 0.7481, 0.2353], ["H", "1a", 0.9232, 0.9395, 0.7349], ["H", "1a", 0.9198, 1.0316, 0.233], ["B", "1a", 0.3119, 0.3432, 0.9563], ["B", "1a", 0.353, 0.1617, 0.4163], ["B", "1a", 0.4028, 0.4138, 0.7477], ["B", "1a", 0.4158, 0.9181, 0.2393], ["B", "1a", 0.4949, 0.6029, 0.9089], ["B", "1a", 0.493, 0.4109, 0.5218], ["B", "1a", 0.5301, 0.9153, 0.0144], ["B", "1a", 0.5754, 0.7247, 0.4329], ["B", "1a", 0.8715, 0.5236, 0.9949], ["B", "1a", 0.9055, 0.3313, 0.4746], ["O", "1a", 0.0163, 0.7919, 0.2487], ["O", "1a", 0.0963, 0.3571, 0.0148], ["O", "1a", 0.1381, 0.1691, 0.4789], ["O", "1a", 0.3097, 0.3139, 0.8276], ["O", "1a", 0.3185, 0.5623, 0.9772], ["O", "1a", 0.3363, 0.1367, 0.2852], ["O", "1a", 0.3727, 0.372, 0.4266], ["O", "1a", 0.3987, 0.3584, 0.6333], ["O", "1a", 0.4004, 0.881, 0.1228], ["O", "1a", 0.4413, 0.8475, 0.9156], ["O", "1a", 0.441, 0.6571, 0.5192], ["O", "1a", 0.497, 0.5499, 0.7811], ["O", "1a", 0.5033, 0.7252, 0.3109], ["O", "1a", 0.5109, 0.1457, 0.0079], ["O", "1a", 0.5511, 0.9525, 0.4603], ["O", "1a", 0.7306, 0.4449, 0.9512], ["O", "1a", 0.7499, 0.2541, 0.5118], ["O", "1a", 0.7867, 0.7529, 0.0234], ["O", "1a", 0.8305, 0.5535, 0.4344], ["O", "1a", 0.8507, 0.2111, 0.2076], ["O", "1a", 0.8512, 0.7934, 0.6846], ["O", "1a", 0.9887, 0.0471, 0.7706]], "relaxed_in": "r²SCAN", "starting_structure": "a measured one from the Crystallography Open Database"}, "values": {"band_gap_eV": 6.95, "gap_type": "indirect", "valence_top_at": "zone-boundary point k = (0.5, 0, 0)", "conduction_bottom_at": "Γ", "least_direct_gap_eV": 7.0, "least_direct_gap_at": "Γ", "band_gap_with_spin_orbit_eV": 6.95}, "ground_state": {"method": "r²SCAN", "program": "dft", "energy_above_hull_meV_per_atom": 0, "band_gap_eV": 5.75, "magnetic_order": "none"}, "notes_on_the_results": {"notes": ["Spin–orbit coupling doesn't change the gap in r²SCAN on this structure, and so is taken not to change HSE06's."], "on_the_method": {"known_error": "In our tests on 19 crystals other than halides to which it gave over 6 eV, HSE06 missed the measured gap, mostly an edge of absorption, by 0.65 eV on average, and was usually too narrow."}}, "run_times": {"this_property": ["HSE06 single point with band energies (42 atoms, 18 k-points, bands at 6 k-points): 54 s on 16 vCPUs (AMD EPYC).", "r²SCAN+SOC single point with band energies (42 atoms, 24 k-points, with a search for the band edges over many further k-points): 2.4 min on 16 vCPUs (AMD EPYC).", "Together these used 53 vCPU-minutes.", "Of these, the runs added for a study of the band edges with spin–orbit coupling (methods run: r²SCAN+SOC) used 38 vCPU-minutes.", "A calculation may also rest on runs that weren't added for it."]}}